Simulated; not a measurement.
{"material": "amorphous B₅₅H₂₃N₁₆C₆ at 2.103 g/cm³", "family": "covalent amorphous films", "design": {"base": "B", "second": "N", "second_percent": 16, "third": "H", "third_percent": 23, "fourth": "C", "fourth_percent": 6, "packing": 82}, "nominal_atomic_percent": {"B": 55.0, "C": 6.0, "H": 23.0, "N": 16.0}, "method": "One cell of this glass, which learned potentials quenched from the melt and DFT then relaxed. One cell's values scatter about the glass's. Springs hindered gas molecules from forming while it was hot, and where there is Si they also hinder any O from bonding to C or H. The density is an input. So fast a quench leaves far more dangling bonds than a real film has, and the composition may really crystallise or unmix. VASP then calculated the cells in r²SCAN+rVV10 at one k-point, without spin. A cell counts as relaxed if no force is over 0.15 eV/Å. A learned potential proposes how the ions follow a strain or a field, and directions in which it slides are pinned. That can leave one cell's modulus a fifth too high. The moduli are Voigt's averages, an upper bound. Neighbours are counted within 0.4 Å of the sum of their covalent radii but not across four-membered rings, and their means are over the atoms other than hydrogen. The mean bond length averages each kind of bond's median, and leaves out bonds to hydrogen. The formation energy is from the elements' crystals and molecules, whose runs had their own cutoff and k-meshes, with no correction. The electrons' responses are plain r²SCAN's. The spectrum is of independent electrons on a finer mesh, with the empty bands raised by HSE06's shift. The index is at 633 nm, from ε∞ in a finite field, with that spectrum's dispersion. A defect's absorption can pull a cell's index below √ε∞.", "check_against_measurements": {"summary": "Against measurements on deposited films, at their measured densities, this method's mean error, and its root-mean-square error in a change, were: Young's modulus 15% high and 31% (9 cases, and 4 with no value); index 31% high and 76% (10 cases, and 7 with no value); dielectric constant κ 4% low and 23% (13 cases, and 1 with no value). Over amorphous materials of all sorts, they were 1% high and 2% for 50 bond lengths, and 1% high and 13% for 53 coordination numbers. The index did no better than predicting no change. No formation energy or thermal conductivity was compared.", "properties": {"Young's modulus": {"bar": "missed, with an error in a change of 31%, against a bar of 22% and 143% for predicting no change", "least_change_taken_as_resolved": "37%"}, "dielectric constant κ": {"bar": "missed, with an error in a change of 23%, against a bar of 15% and 40% for predicting no change", "least_change_taken_as_resolved": "27%"}, "mean bond length": {"bar": "missed, with an error in a change of 2.7% among films, against a bar of 2% and 22% for predicting no change", "least_change_taken_as_resolved": "4%"}, "mean coordination number": {"bar": "missed, with an error in a change of 13% (15% among films), against a bar of 10% and 69% for predicting no change", "least_change_taken_as_resolved": "17%"}}, "failed": {"refractive index": "an error in a change of 76%, against a bar of 3.5% and 18% for predicting no change"}}, "atoms_in_the_cell": {"B": 65, "C": 7, "H": 28, "N": 19}, "density_g_per_cm3": 2.103, "youngs_modulus_gpa": 251.025, "mean_coordination": 4.615, "mean_bond_length_angstrom": 1.669, "formation_energy_ev_per_atom": -0.249, "pressure_gpa": 1.652, "static_dielectric_constant": 8.388, "refractive_index": 2.765, "bulk_modulus_gpa": 138.364, "shear_modulus_gpa": 104.801, "electronic_dielectric_constant": 6.236, "hse06_gap_between_levels_at_gamma_ev": 1.478, "failures": [], "structure_from_the_learned_potential": {"cubic_cell_side_angstrom": 9.486, "positions_angstrom": {"B": [[6.119, 6.99, 5.651], [0.717, 8.593, 6.173], [6.126, 6.261, 3.126], [1.824, 0.845, 9.293], [6.879, 0.282, 0.969], [0.608, 4.178, 3.597], [8.358, 1.64, 2.934], [5.878, 2.123, 4.347], [6.05, 5.231, 7.436], [0.457, 3.467, 9.019], [0.651, 5.907, 8.542], [5.949, 4.537, 4.97], [1.595, 4.687, 8.64], [3.814, 3.005, 9.185], [4.236, 0.608, 1.813], [6.986, 1.02, 8.534], [3.002, 4.514, 0.075], [8.256, 6.538, 0.32], [6.37, 8.015, 1.314], [1.819, 9.252, 3.717], [0.688, 8.198, 4.486], [4.594, 1.642, 7.354], [9.456, 4.977, 6.011], [2.242, 8.11, 6.863], [9.252, 1.768, 1.517], [4.313, 8.343, 1.925], [0.904, 0.408, 5.041], [9.296, 2.869, 2.778], [2.915, 3.208, 1.201], [0.608, 1.897, 8.377], [6.269, 2.743, 6.758], [6.161, 5.664, 0.643], [8.9, 5.787, 1.688], [1.239, 2.257, 0.799], [2.572, 0.739, 4.946], [8.424, 0.267, 1.813], [6.18, 0.137, 6.161], [8.019, 8.192, 5.302], [1.471, 4.111, 0.813], [3.033, 4.14, 7.858], [6.991, 0.727, 2.745], [5.338, 3.893, 2.443], [4.241, 9.46, 7.967], [8.275, 9.321, 7.518], [3.374, 8.785, 4.316], [5.243, 9.077, 0.731], [8.265, 1.038, 0.282], [6.17, 8.762, 3.646], [1.518, 7.167, 5.593], [3.428, 9.156, 6.032], [6.172, 7.788, 8.224], [2.178, 7.517, 4.032], [2.463, 6.501, 2.71], [5.365, 0.923, 3.286], [5.778, 1.394, 1.658], [1.865, 0.363, 6.517], [8.303, 7.534, 2.838], [5.496, 3.178, 9.274], [3.319, 1.277, 8.605], [2.785, 4.746, 3.108], [3.198, 7.482, 5.494], [3.165, 2.557, 7.486], [3.049, 1.558, 0.845], [1.215, 5.386, 2.202], [0.085, 4.318, 1.95]], "C": [[8.776, 0.998, 8.361], [1.942, 1.438, 7.676], [3.137, 7.379, 1.552], [4.523, 9.031, 3.3], [4.738, 0.286, 6.614], [6.647, 1.669, 5.678], [9.115, 8.362, 1.774]], "H": [[3.645, 2.862, 3.093], [3.971, 6.613, 5.678], [9.48, 1.161, 4.917], [8.717, 7.173, 7.76], [0.607, 4.092, 6.465], [8.775, 5.741, 4.249], [8.596, 5.486, 6.632], [0.669, 8.349, 2.045], [3.12, 1.779, 4.736], [1.448, 9.229, 9.468], [2.312, 3.15, 4.537], [3.466, 5.798, 3.357], [4.165, 7.727, 9.095], [3.737, 4.947, 7.316], [8.298, 6.095, 2.717], [3.298, 6.796, 0.658], [6.957, 3.048, 1.406], [2.314, 8.039, 1.264], [9.135, 8.131, 0.715], [2.349, 7.666, 7.962], [2.035, 4.64, 5.137], [0.99, 6.027, 5.946], [3.751, 5.325, 0.444], [8.222, 4.224, 4.52], [7.163, 4.383, 8.923], [1.749, 0.232, 2.642], [8.773, 3.724, 9.138], [7.712, 1.778, 5.411]], "N": [[2.02, 4.098, 4.274], [5.941, 2.887, 1.314], [6.043, 5.959, 4.575], [6.158, 4.67, 8.942], [6.518, 8.412, 5.194], [9.059, 4.809, 4.561], [5.775, 3.531, 3.934], [5.811, 5.335, 2.027], [6.088, 6.662, 7.104], [8.771, 8.486, 6.503], [6.711, 7.609, 2.735], [8.776, 7.783, 4.193], [6.86, 9.139, 7.769], [6.014, 2.179, 8.146], [4.868, 8.43, 8.845], [3.684, 3.669, 2.462], [6.753, 7.007, 0.206], [9.009, 6.636, 8.592], [6.106, 4.186, 6.417]]}}, "structure_relaxed_by_dft": {"cubic_cell_side_angstrom": 9.486, "positions_angstrom": {"B": [[6.109, 6.981, 5.657], [0.708, 8.578, 6.18], [6.131, 6.251, 3.137], [1.834, 0.827, 9.256], [6.865, 0.261, 0.959], [0.605, 4.218, 3.592], [8.37, 1.621, 2.952], [5.844, 2.118, 4.35], [6.018, 5.221, 7.444], [0.446, 3.46, 9.007], [0.685, 5.96, 8.561], [5.959, 4.526, 4.975], [1.619, 4.723, 8.629], [3.815, 3.019, 9.189], [4.23, 0.629, 1.79], [6.932, 0.993, 8.545], [2.997, 4.538, 0.12], [8.274, 6.566, 0.326], [6.344, 7.99, 1.323], [1.794, 9.224, 3.696], [0.668, 8.166, 4.492], [4.565, 1.646, 7.3], [9.421, 4.891, 6.014], [2.259, 8.104, 6.856], [9.337, 1.695, 1.602], [4.338, 8.317, 1.904], [0.885, 0.379, 5.018], [9.234, 2.898, 2.795], [2.913, 3.196, 1.192], [0.614, 1.926, 8.352], [6.285, 2.743, 6.766], [6.148, 5.652, 0.65], [8.949, 5.805, 1.68], [1.249, 2.242, 0.792], [2.543, 0.724, 4.913], [8.421, 0.28, 1.86], [6.195, 0.134, 6.17], [8.009, 8.171, 5.318], [1.451, 4.137, 0.794], [3.064, 4.165, 7.883], [6.964, 0.723, 2.768], [5.344, 3.896, 2.451], [4.254, 9.456, 7.951], [8.259, 9.32, 7.518], [3.362, 8.774, 4.294], [5.232, 9.067, 0.717], [8.277, 0.911, 0.251], [6.191, 8.775, 3.643], [1.52, 7.136, 5.612], [3.424, 9.163, 6.004], [6.162, 7.77, 8.214], [2.17, 7.483, 4.025], [2.466, 6.499, 2.68], [5.328, 0.926, 3.282], [5.804, 1.416, 1.664], [1.865, 0.362, 6.498], [8.274, 7.513, 2.847], [5.493, 3.185, 9.288], [3.315, 1.259, 8.575], [2.824, 4.745, 3.105], [3.2, 7.47, 5.484], [3.193, 2.573, 7.496], [3.046, 1.563, 0.837], [1.231, 5.386, 2.183], [0.108, 4.3, 1.953]], "C": [[8.81, 0.981, 8.365], [1.939, 1.448, 7.659], [3.113, 7.404, 1.535], [4.521, 9.007, 3.279], [4.734, 0.3, 6.582], [6.65, 1.666, 5.678], [9.091, 8.355, 1.794]], "H": [[3.665, 2.855, 3.102], [3.991, 6.609, 5.663], [9.447, 1.125, 4.907], [8.718, 7.197, 7.753], [0.601, 3.994, 6.401], [8.877, 5.878, 4.319], [8.61, 5.423, 6.684], [0.657, 8.289, 2.015], [3.067, 1.772, 4.67], [1.498, 9.189, 9.419], [2.309, 3.173, 4.555], [3.496, 5.781, 3.371], [4.129, 7.738, 9.073], [3.823, 4.979, 7.388], [8.292, 6.086, 2.706], [3.172, 6.886, 0.58], [6.976, 3.081, 1.399], [2.326, 8.148, 1.363], [9.044, 8.137, 0.725], [2.393, 7.675, 7.963], [2.056, 4.674, 5.122], [1.03, 6.02, 5.991], [3.732, 5.358, 0.533], [8.176, 4.399, 4.442], [7.167, 4.402, 8.933], [1.731, 0.18, 2.605], [8.752, 3.716, 9.188], [7.716, 1.849, 5.438]], "N": [[2.023, 4.117, 4.263], [5.964, 2.903, 1.316], [6.052, 5.951, 4.582], [6.153, 4.67, 8.949], [6.514, 8.401, 5.195], [9.072, 4.885, 4.55], [5.783, 3.536, 3.936], [5.816, 5.329, 2.038], [6.092, 6.657, 7.109], [8.76, 8.463, 6.521], [6.706, 7.594, 2.744], [8.755, 7.73, 4.211], [6.843, 9.14, 7.762], [6.045, 2.184, 8.15], [4.859, 8.413, 8.821], [3.69, 3.66, 2.467], [6.759, 6.992, 0.224], [9.027, 6.681, 8.596], [6.12, 4.179, 6.425]]}}, "run_times": ["melt and quenches on learned NEPs in LAMMPS, and an anneal on PET-MAD-S 1.6, 6 runs (117 to 122 atoms): 5,975 to 8,356 s each on 4 vCPUs (AMD EPYC).", "r²SCAN+rVV10 relaxation in VASP, 6 runs (117 to 122 atoms): 260 to 1,216 s each on 16 vCPUs (AMD EPYC, Intel Xeon).", "r²SCAN response to a field in VASP, 4 runs (117 to 119 atoms): 479 to 928 s each on 16 vCPUs (AMD EPYC, Intel Xeon).", "r²SCAN+rVV10 force constants in VASP, with no result: 446 s on 16 vCPUs (AMD EPYC).", "r²SCAN+rVV10 elastic constants in VASP, 5 runs (117 to 119 atoms): 442 to 1,769 s each on 16 vCPUs (AMD EPYC, Intel Xeon).", "HSE06 levels in VASP, 4 runs (117 to 119 atoms): 48 to 105 s each on 16 vCPUs (AMD EPYC, Intel Xeon).", "r²SCAN optical spectrum in VASP, 4 runs (117 to 119 atoms): 236 to 352 s each on 16 vCPUs (AMD EPYC, Intel Xeon).", "r²SCAN+rVV10 force constants in VASP, 3 runs (119 atoms): 477 to 796 s each on 16 vCPUs (AMD EPYC, Intel Xeon).", "r²SCAN+rVV10 elastic constants in VASP, with no result: 386 s on 16 vCPUs (Intel Xeon)."]}